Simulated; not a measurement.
{"formula": "LaMnInSe3", "space_group": "Cmcm", "property": "magnetic ordering temperature, exchange couplings and magnons", "method": {"name": "r²SCAN linear response, with a classical Monte Carlo", "program": "The DFT code and UppASD 6.0.2"}, "notes": ["The spins are turned slightly, with all the electrons free to relax, and the energy is mapped on E = −Σ J e·e over pairs of unit vectors, so a positive J favours parallel spins.", "The magnons are from linear spin-wave theory without anisotropy.", "The Curie–Weiss temperature is much rougher than an ordering temperature, and can have the wrong sign where couplings compete.", "A coupling's neighbours are the number of such pairs that an atom of its first site has, on average.", "With the same couplings, quantum spins S would have mean-field and Curie–Weiss temperatures (S + 1)/S times as large as these classical ones.", "The remaining notes are on the crystal's structure and ground state.", "Without a U, the gap in r²SCAN+rVV10 of a compound with moments on an open d shell can be several times too narrow.", "r²SCAN+rVV10 can choose the wrong magnetic order, or give one to a crystal that really has none."], "caution": "Some of these results are doubtful; see the notes after them.", "values": {"neel_temperature_K": 44, "mean_field_temperature_K": 164, "curie_weiss_temperature_K": -231, "model_keeps_the_order": true, "magnon_bandwidth_meV": 20, "fastest_magnon_speed_km_per_s": 13, "slowest_magnon_speed_km_per_s": 1.4, "mean_spins_with_what_they_induce_μB": {"Mn": 4.92}, "chief_couplings": [{"pair": "Mn–Mn", "distance_Å": 4.31, "neighbours": 2, "spins": "opposed", "J_meV": -18.8}, {"pair": "Mn–Mn", "distance_Å": 5.92, "neighbours": 2, "spins": "parallel", "J_meV": -3.1}, {"pair": "Mn–Mn", "distance_Å": 7.23, "neighbours": 4, "spins": "half opposed", "J_meV": -0.39}, {"pair": "Mn–Mn", "distance_Å": 7.32, "neighbours": 4, "spins": "opposed", "J_meV": -2.7}, {"pair": "Mn–Mn", "distance_Å": 8.5, "neighbours": 4, "spins": "half opposed", "J_meV": -0.7}]}, "structure": {"cell": {"a": 4.315, "b": 13.798, "c": 11.635}, "sites": [["La", "4a", 0, 0, 0], ["Mn", "4c", 0, 0.4606, 0.25], ["In", "4c", 0, 0.7517, 0.25], ["Se", "4c", 0, 0.0638, 0.25], ["Se", "8f", 0, 0.3616, 0.0713]], "relaxed_in": "r²SCAN+rVV10", "starting_structure": "a calculated one from the Open Quantum Materials Database"}, "ground_state": {"method": "r²SCAN+rVV10", "program": "dft", "energy_above_hull_meV_per_atom": 118, "magnetic_order": "antiferromagnetic"}, "notes_on_the_results": {"notes": ["In this calculation it is an insulator.", "All of one atom's couplings add up to: Mn +42.5 meV. In such a sum each counts as positive where it favours this order. The model fades them out between 7 and 14 Å, and each sum is of the faded ones, though the chief couplings are given whole. In the model, parallel spins lie 51 meV per spin above this order, with the structure held.", "This order isn't quite stable in the model, but cooling it in UppASD finds nothing that is lower by a thousandth of its energy.", "In one direction its order has next to no stiffness, since its layers or chains are hardly coupled or since couplings cancel, and a lone layer or chain of such spins never quite orders. So the Monte Carlo's figure is only an estimate: the temperature at which the order spreads across the finite sample that was simulated, or across one of its layers. Whether and where the real crystal orders would depend on its anisotropy and on quantum fluctuations, which are left out.", "The response is on a k-mesh of 36 points, with a smearing of 0.05 eV.", "For Cr, Mn, Fe and Ni, r²SCAN's couplings are usually too strong (judging by Alaei et al., arXiv:2504.15764). Classical spins order too low, which partly hides that in the temperature."]}, "run_times": {"this_property": ["r²SCAN single point (24 atoms, 24 k-points, spin-polarised, light settings): 14 s on 16 vCPUs (AMD EPYC).", "r²SCAN single point with exchange couplings (24 atoms, 36 k-points, spin-polarised): 4.7 min on 16 vCPUs (Intel Xeon).", "UppASD, classical Heisenberg Monte Carlo temperature scan with the model's ground state and spin waves (4 spins and 132 couplings per cell, supercells of some thousands of spins): 4.2 min on 2 vCPUs (AMD EPYC).", "Together these used 87 vCPU-minutes."]}}